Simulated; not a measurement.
{"film": "Mo", "face": "Mo(110)", "precursor": "MoF5", "co_reactants": ["chd"], "abbreviations": {"chd": "1,3-cyclohexadiene, C6H8", "C6H6": "benzene, C6H6"}, "about": "A calculated cycle of thermal atomic layer deposition (ALD), in growth on one face of the film itself, so it says nothing of nucleation on another material. Its values are calculated, and use a measurement only where they say so. The precursor and the process may never have been tried, and volatility wasn't calculated. * marks an adsorbed species, (g) a gas and (s) a solid. Formulas show which atoms are joined, and no multiple bonds.", "caveat": "In rev-vdW-DF2's tests of this slab with Cl, CO and an adatom, a finer k-mesh than the energies' moved an energy of adsorption by up to 0.03 eV (1.5%), a wider cell (where the site was the same) by 0.02 eV (0.8%), and more held layers by 0.02 eV (0.9%), where the percentages are of those energies' mean size. ", "series": ["Thermal ALD on Mo(110) with chd, in which the metal's precursor changes", "Thermal ALD on Mo(110) from MoF5, in which the co-reactant changes", "Thermal ALD from MoF5 and chd, in which the film or its face changes"], "conditions": "MoF5 at 10 Pa for 2 s, then chd at 100 Pa for 10 s, each followed by 5 s in vacuum. Single MoF5 units are in equilibrium with larger molecules, which are taken to land as such units with no barrier.", "method": {"slab": "The slab was cut from the crystal at rev-vdW-DF2's lattice (a = 3.149 Å), and is 6.7 Å thick, with its lowest 50% of atoms held.", "dft": "Plane-wave PAW DFT in our DFT code. Each adsorbed fragment and each step was calculated alone on a slab about 11 to 14 Å wide. Learned potentials proposed poses and paths, and rev-vdW-DF2 gave the structures and the adsorbates' harmonic vibrations. r²SCAN+rVV10, optB88-vdW and RPBE are single points on those. optB88-vdW is close kin to rev-vdW-DF2, so their agreement shows little. RPBE has no dispersion, and can leave a molecule unbound on those structures, which acts as a false barrier to its landing, so its kinetics means little for bulky precursors.", "network": "The steps were listed by rule: the loss of each ligand, the scissions of small fragments, chosen transfers of H and of ligands, and the ways to volatile products. A step outside that list may be faster. A metal complex or silane that any of our cycles doses is taken only in the pose in which it lands, even where a step makes it on the face. Some have a form that is lower by 0.2 to about 2 eV, so such a step can be far too slow. A larger ligand breaks down only by the one or two routes that a rough search with the learned potential PET-MAD found easiest, and takes H in one order. That choice matters: for one Ru precursor, adding other cycles' carbon fragments cut the growth 7 to 600 times, and the precursor's own deposition thousands of times.", "rates": "Harmonic transition-state theory, on the adsorbates' own modes less a saddle's lowest, with those under 50 cm⁻¹ raised to that, and ideal gases with their full entropy. There's no tunnelling, and equivalent paths count once. Diffusion and a molecule's landing in its adsorbed state are assumed to have no barrier. An atom joins or leaves a solid, with no barrier, as a bare adatom. On a flat face a lone one usually lies well above the solid, so the last ligand may leave more easily at a real step or island. A metal atom can also do so with one of the face's O, as at a kink, and in a further run with one halogen. Either can give etching, which may or may not be real. Where DFT's layers of a compound film's own elements, or of Al or Zn, gather into islands, atoms also pass straight between those and the solids, which can speed etching as well as growth, though a step's values are a lone adatom's. Other atoms first have to leave theirs.", "simulation": "Our own mean-field rate equations, with 15 sites a nm² and nothing fitted to measurements, ran from the clean face for up to 100 cycles. Residues can go on building up for thousands, so even a growth that isn't marked as still changing may later fall, or stop. By-products never return, one with a metal, Si or B but no C or H leaves no faster than its vapour pressure in that functional allows (where it isn't also a reactant, and the calculated solids and 100 Pa of O2 can make it up; RPBE's is often many powers of ten above the others', and can give false etching), and the face keeps its structure. In a cycle, residues stay on top and block the face, and a solid that their chemical potentials favour is only noted. The precursor was also run by itself, on the steps that all its cycles on this face share, and once more with its metal's carbides, nitrides, oxides and phosphides free to grow and one atomic layer of the film within reach. Any carbon of its own can also become graphite, with no barrier, in a third such run, and in no other. In those three its own O, and its N except on a nitride, are crowded as its other fragments are. No other solid has a surface of its own, so the model can miss the growth of an oxide that ends a real window. The cycles ended sooner only where they repeated exactly, or were very slow to integrate. Any others are marked as still changing if their deposit varied by over 5% plus 0.005 atoms a nm² in the last 30, unless they swing. A swing's mean can depend on the time steps. Bare foreign adatoms that are under 1e-20 a site name no solid, unless the face also holds islands of them, or bare carbon chains.", "crowding": "A fragment's binding weakens as in DFT's layers of it, or of one with the same two or more atoms other than H, and steeply beyond the densest, which a small cell can make too sharp for a large ligand. Any other, and NH3, is raised by the layer's spreading pressure times its van der Waals footprint, and if it's volatile by at most its binding. Any attraction in DFT's layers is left out, unless single atoms gather into islands. A gas with a calculated vapour pressure counts as volatile above 1e-4 Pa, a sharp switch that can itself start or stop the growth. Only this cycle's own layers lend their curves, so another cycle on this face may crowd the same fragment differently. A molecule that may lie on top of the layer takes almost no room, so one that evaporates slowly can pile up past a layer. A metal complex's saddle is raised as its reactants are, and any other by the mean of its two sides. There are no hydrogen bonds between unlike species, so NH3 and H2O are hindered too much. In 5678 of our rev-vdW-DF2 calculations of a fragment or a saddle in a layer of another, made after this rule was chosen, the mean rise was 0.52 eV, and 0.80 eV by this rule, whose mean error was 0.50 eV (77% of the rises' mean size). 40% of those layers were of O, CO, Cl or F, and 75% on pure metals. A full layer can jam, since a step's products need their whole size in it, which can give a false lack of growth. Growth can be very sensitive to those sizes: making one residue 7% smaller cut one cycle's a hundredfold, and giving fragments that differ only in H their own sizes, in place of one, moved some onsets by over 200 K, in several functionals alike. The model also assumes that H crowds only H, that bare metal atoms crowd only each other, that a co-reactant's own O, N, halogen, Si, B, Al or Zn species crowd only each other (but for O beside a halide or oxide precursor), and that all the rest crowd each other. In DFT's layers those groups do crowd each other. The assumption stands in for a real layer's defects and for reactions on top of it, so the groups' amounts can add up to more than a real face holds. One further run has a single group. Where a layer was calculated in two cells, and its lone fragment binds more strongly in the wider one than in the narrower, that gain is left out, as is any smaller repulsion."}, "checks_against_measurements": ["This model missed our pass mark against published processes (70% of each outcome right, and temperatures within 50 K, better than guessing their median and 75% in order). So did an earlier version, whose cases guided its changes. It ran at its own doses, on flat faces, and is fitted to no case, but wasn't built blind to any. Growth counted, self-limited or not, at any temperature that the paper tried, unless one foreign solid stayed favoured. The figures are rev-vdW-DF2's. Its new cases are too few for a pass. Of 6 processes that grew the metal, it grew it in 3, but all of those are just old cases with one more dose. In 6 that grew an oxide or a nitride, it grew no metal, but nothing else either. For 7 precursors, its temperatures of decomposition were a mean 219 K from the published ones (42% of the absolute temperature; +162 K with its sign), or 120 K (23%; +40 K) if their carbon can become graphite, against 85 K for guessing their median. Many of the published ones are only upper bounds, and one is disputed. On the old cases, which are no test of the changes, it grew the metal in 19 of the 24 that did (RPBE in 4, and rev-vdW-DF2 in 2 if every adsorbate crowds every other), and wrongly in 3 of the 11 that didn't. It was off by 78 K (16%; +58 K) in 18 lowest reported temperatures of growth, against 47 K for guessing, and by 267 K (50%; +255 K) in 8 of decomposition, or 126 K (24%; +37 K) with graphite, against 86 K. Temperatures outside 50 to 650 °C count as those ends, and without graphite 9 of the 15 precursors didn't decompose below 650 °C. Most of the processes that grew the metal burn the ligands of Ru, Rh or Ir, and none confirms the model's growth from a chloride, or of a silicide or an aluminide.", "Against the tabulated enthalpies of 26 whole reactions of 12 precursors (halides, carbonyls and RuO₄), for each molecule of precursor, the mean absolute error was 1.57 eV (47% of the mean size) in rev-vdW-DF2, 1.59 (47%) in r²SCAN+rVV10, 1.94 (57%) in optB88-vdW and 1.76 (52%) in RPBE. Every one was too far uphill in every method, so the methods' spread doesn't show this error. VASP repeated three of them in all but RPBE, and was a further 0.05 to 0.36 eV uphill (2% to 13% of the error). In rev-vdW-DF2, 93 differences between them of over 0.3 eV (5.1 on average) were 15% off, and 95% had the right sign. So rev-vdW-DF2 missed our pass mark (0.5 eV and 15%). For 3 that burn two precursors' ligands, the mean absolute error was 5.53 eV (8.9% of the mean size) in rev-vdW-DF2, 4.46 (7.1%) in r²SCAN+rVV10, 5.67 (9.1%) in optB88-vdW and 4.88 (7.8%) in RPBE. So rev-vdW-DF2 missed our pass mark (the same).", "Against 15 barriers of small molecules on Ru, Rh, Ir and NiAl, derived from measurements (three are those of functionals that match molecular beams, one of them RPBE), the mean absolute error was 0.41 eV (46% of the mean size) in rev-vdW-DF2, 0.50 (55%) in r²SCAN+rVV10, 0.35 (39%) in optB88-vdW and 0.16 (18%) in RPBE. On average rev-vdW-DF2 put the 7 from the gas 0.56 eV (77%) too low, the 5 splittings on the surface 0.29 eV (31%) too low and the 3 recombinations 0.28 eV (22%) too high. In rev-vdW-DF2, 29 differences between them of over 0.2 eV (0.87 on average) were 58% off, and 86% had the right sign. So rev-vdW-DF2 missed our pass mark (0.2 eV and 25%, with differences under 50% off and 85% right in sign). RPBE met it. Trends between faces are barely tested. No measured case had a halogen, a precursor or a large ligand, or was on Mo or a silicide.", "Against 9 binding energies of H, O and small molecules on Ru, Rh and Ir, derived from measurements, the mean absolute error was 0.33 eV (29% of the mean size) in rev-vdW-DF2, 0.49 (43%) in r²SCAN+rVV10, 0.33 (29%) in optB88-vdW and 0.29 (25%) in RPBE. In rev-vdW-DF2, all of them were too strong. RPBE's error is mostly that of NH₃ and two alkanes, which it binds too weakly or not at all. In rev-vdW-DF2, 7 differences between them of over 0.2 eV (0.61 on average) were 25% off, and 100% had the right sign. So rev-vdW-DF2 missed our pass mark (0.2 eV and 25%, with differences under 50% off and 85% right in sign). Trends between faces are barely tested. No measured case had a halogen, a precursor or a large ligand, or was on Mo or a compound."], "this_network": {"fragments": 52, "steps": {"with a saddle": 60, "with an estimated top": 2, "dropped, since a fragment of theirs falls apart by itself": 2}, "layers": 7}, "how_steps_are_given": "Each functional's list is the reaction energy and the barrier (electronic, in eV), and log10 of the rate constant per second at 200, 300 and 400 °C. All are for the bare face, and count from reactants that lie apart, so crowding changes them. A rate is the constant times each reactant's coverage, and a landing's is for one site at its dose's pressure. The bonds and the prefactor are rev-vdW-DF2's, and the prefactor goes with the electronic barrier at 300 °C. The lists of fastest steps rank only scissions, chosen transfers and desorption, and not additions or most other reverse steps, which may be faster.", "cycle": {"simulation": "rev-vdW-DF2's at 400 °C", "outcome": "no growth of Mo", "route": "A closed route for one unit of film, which doesn't run at any useful rate. It's pieced together from the commonest steps in any of that simulation's cycles, with a preference for taking up a co-reactant and for ordinary by-products.", "net": {"reaction": "MoF5(g) + 5/2 chd(g) → Mo(s) + 5/2 C6H6(g) + 5 HF(g)", "electronic energy, and free energy at 200, 300 and 400 °C with each gas at 1 bar, in eV": {"rev-vdW-DF2": [0.15, -2.32, -2.8, -3.29], "r²SCAN+rVV10": [0.53, -1.94, -2.91], "optB88-vdW": [0.47, -2.0, -2.97], "RPBE": [0.01, -2.46, -2.94, -3.42]}, "by_other_methods": {"about": "Enthalpy at 298 K, partly from measurement. The gases and the solid's free atoms are in each method, in Gaussians, with rev-vdW-DF2's vibrations. The atoms condense by their elements' measured enthalpies of sublimation (CRC Handbook, 2000), and a compound forms from its elements in rev-vdW-DF2. It has no spin–orbit coupling, whose lowering of a heavy atom would put deposition further downhill. No rate or simulation uses it. Against the tabulated enthalpies of 12 reductions of gaseous halides and oxides by H₂, the mean absolute error was 0.46 eV (20% of the mean size) in ωB97M-V, 0.55 (23%) in ωB97M(2) and 0.35 (15%) in CCSD(T). So ωB97M-V missed our pass mark (0.5 eV and 15%). On the 26 reactions by which the slabs' methods were checked, the mean absolute error was 0.72 eV (21% of the mean size) in ωB97M-V, 0.85 (25%) in ωB97M(2) and 0.32 (9.4%) in CCSD(T). On the 3 that burn ligands, the mean absolute error was 1.68 eV (2.7% of the mean size) in ωB97M-V, 1.68 (2.7%) in ωB97M(2) and 0.32 (2.1%) in CCSD(T) (on the 1 that gave a value). No scored case had Rh or Ir.", "enthalpy_at_25_°C_eV": {"CCSD(T)": -1.66, "ωB97M-V": -1.22, "ωB97M(2)": -1.07}}}, "doses": [{"dose": "MoF5", "sum": "MoF5(g) → Mo(s) + 5 F*", "steps": [{"step": "MoF5(g) → MoF5*", "rev-vdW-DF2": [-4.0, 0.0, 3.8, 3.7, 3.7], "r²SCAN+rVV10": [-4.52, 0.0, 3.6, 3.7, 3.7], "optB88-vdW": [-4.08, 0.0, 3.8, 3.7, 3.7], "RPBE": [-2.62, 0.0, 3.8, 3.7, 3.7]}, {"step": "MoF5* → MoF4* + F*, with no saddle by assumption", "note": "Many starts of MoF5* fell apart as they relaxed on the learned potential PET-MAD, so the simulation lets it split and rejoin with no saddle, beside any path that has one. DFT didn't test that.", "reaction_energy_eV": {"rev-vdW-DF2": -0.63, "r²SCAN+rVV10": -0.6, "optB88-vdW": -0.64, "RPBE": -0.44}}, {"step": "MoF4* → MoF3* + F*", "rev-vdW-DF2": [-0.1, 0.51, 7.5, 8.5, 9.1], "r²SCAN+rVV10": [-0.07, 0.53, 7.3, 8.3, 9.0], "optB88-vdW": [-0.1, 0.49, 7.7, 8.6, 9.3], "RPBE": [-0.23, 0.56, 7.0, 8.0, 8.7], "bonds_at_the_saddle": "Mo–F 2.97 Å", "log10_prefactor": 12.9}, {"step": "MoF3* → MoF2* + F*", "rev-vdW-DF2": [-0.44, 0.35, 9.0, 9.7, 10.1], "r²SCAN+rVV10": [-0.51, 0.34, 9.2, 9.8, 10.2], "optB88-vdW": [-0.47, 0.33, 9.2, 9.8, 10.3], "RPBE": [-0.25, 0.53, 7.1, 8.1, 8.8], "bonds_at_the_saddle": "Mo–F 2.26 Å", "log10_prefactor": 12.8}, {"step": "MoF2* → MoF* + F*", "rev-vdW-DF2": [0.3, 0.93, 4.0, 5.7, 6.9], "r²SCAN+rVV10": [0.25, 0.94, 3.9, 5.6, 6.8], "optB88-vdW": [0.3, 0.93, 4.0, 5.7, 7.0], "RPBE": [0.15, 0.79, 5.5, 6.9, 8.0], "bonds_at_the_saddle": "Mo–F 2.29 Å", "log10_prefactor": 13.9}, {"step": "MoF* → Mo* + F*", "rev-vdW-DF2": [0.16, 0.58, 6.5, 7.6, 8.3], "r²SCAN+rVV10": [0.12, 0.62, 6.1, 7.2, 8.0], "optB88-vdW": [0.13, 0.55, 6.8, 7.8, 8.5], "RPBE": [0.41, 0.72, 5.0, 6.3, 7.3], "bonds_at_the_saddle": "Mo–F 2.80 Å", "log10_prefactor": 12.7}, {"step": "Mo* → Mo(s)", "reaction_energy_eV": {"rev-vdW-DF2": -1.12, "r²SCAN+rVV10": -1.18, "optB88-vdW": -1.03, "RPBE": -0.99}}]}, {"dose": "chd", "sum": "5/2 chd(g) + 5 F* → 5/2 C6H6(g) + 5 HF(g)", "steps": [{"step": "chd(g) → chd*", "times": "5/2", "rev-vdW-DF2": [-2.67, 0.0, 5.0, 4.9, 4.9], "r²SCAN+rVV10": [-3.04, 0.0, 5.0, 4.9, 4.9], "optB88-vdW": [-2.45, 0.0, 5.0, 4.9, 4.9], "RPBE": [-1.0, 0.0, 5.0, 4.9, 4.9]}, {"step": "chd* → cyclo[CH2CHCHCHCHCH]* + H*", "times": "5/2", "rev-vdW-DF2": [-0.6, 0.24, 11.7, 12.0, 12.2], "r²SCAN+rVV10": [-0.64, 0.27, 11.3, 11.7, 11.9], "optB88-vdW": [-0.58, 0.27, 11.3, 11.7, 11.9], "RPBE": [-0.53, 0.29, 11.2, 11.5, 11.8], "bonds_at_the_saddle": "C–H 1.52 Å", "log10_prefactor": 14.1}, {"step": "cyclo[CH2CHCHCHCHCH]* → C6H6* + H*", "times": "5/2", "rev-vdW-DF2": [-0.84, 0.1, 12.9, 13.0, 13.0], "r²SCAN+rVV10": [-0.87, 0.12, 12.7, 12.8, 12.9], "optB88-vdW": [-0.87, 0.12, 12.7, 12.8, 12.9], "RPBE": [-0.83, 0.11, 12.8, 12.9, 12.9], "bonds_at_the_saddle": "C–H 1.43 Å", "log10_prefactor": 13.8}, {"step": "C6H6* → C6H6(g)", "times": "5/2", "rev-vdW-DF2": [2.52, 2.52, -10.3, -5.6, -2.4], "r²SCAN+rVV10": [2.8, 2.8, -13.3, -8.1, -4.5], "optB88-vdW": [2.33, 2.33, -8.3, -4.0, -1.0], "RPBE": [0.94, 0.94, 6.4, 8.2, 9.4], "log10_prefactor": 16.5}, {"step": "F* + H* → HF*", "times": "5", "rev-vdW-DF2": [1.68, 1.78, -4.8, -1.6, 0.7], "r²SCAN+rVV10": [1.88, 1.99, -7.1, -3.4, -0.9], "optB88-vdW": [1.73, 1.84, -5.5, -2.2, 0.2], "RPBE": [1.46, 1.62, -3.2, -0.2, 1.9], "bonds_at_the_saddle": "F–H 1.16 Å", "log10_prefactor": 14.1}, {"step": "HF* → HF(g)", "times": "5", "rev-vdW-DF2": [0.32, 0.32, 10.9, 11.4, 11.7], "r²SCAN+rVV10": [0.41, 0.41, 9.9, 10.6, 11.0], "optB88-vdW": [0.32, 0.32, 10.8, 11.3, 11.6], "RPBE": [0.05, 0.05, 13.0, 13.1, 13.1], "log10_prefactor": 14.2}]}]}, "competing_reactions": {"fastest_steps_of_each_reactant_and_ligand": {"MoF5*": [{"step": "MoF5* → MoF4* + F*", "rev-vdW-DF2": [-0.63, 0.09, 11.3, 11.4, 11.6], "r²SCAN+rVV10": [-0.6, 0.08, 11.4, 11.6, 11.7], "optB88-vdW": [-0.64, 0.09, 11.3, 11.5, 11.6], "RPBE": [-0.44, 0.13, 10.9, 11.1, 11.3], "bonds_at_the_saddle": "Mo–F 2.15 Å", "log10_prefactor": 12.3}, {"step": "MoF5* → MoF5(g)", "rev-vdW-DF2": [4.0, 4.0, -23.3, -16.0, -11.0], "r²SCAN+rVV10": [4.52, 4.52, -28.8, -20.6, -14.8], "optB88-vdW": [4.08, 4.08, -24.1, -16.7, -11.6], "RPBE": [2.62, 2.62, -8.6, -3.9, -0.6], "log10_prefactor": 19.2}], "chd*": [{"step": "chd* → cyclo[CH2CHCHCHCHCH]* + H*", "values": "as above"}, {"step": "chd* → chd(g)", "rev-vdW-DF2": [2.67, 2.67, -10.8, -5.8, -2.3], "r²SCAN+rVV10": [3.04, 3.04, -14.8, -9.1, -5.1], "optB88-vdW": [2.45, 2.45, -8.4, -3.8, -0.6], "RPBE": [1.0, 1.0, 7.0, 8.9, 10.2], "log10_prefactor": 17.7}]}, "the_precursor_alone": {"about": "One dose and purge of the precursor on the clean face at 400 °C, in rev-vdW-DF2's simulation.", "gases_given_off_less_taken_up_per_nm2": {"MoF5(g)": -5.7, "MoF4(g)": 1.6, "MoF6(g)": 1.3}, "left_on_each_nm2": {"F*": 14}, "doubt": "For its gases to leave at 400 °C, the model's crowding has to weaken their binding: MoF4's by at least 1.6 eV. On a real face they may stay, or react in another way.", "one_of_its_routes": "MoF5(g) → 1/2 MoF6(g) + 1/2 MoF4(g)", "steps": [{"step": "MoF5(g) → MoF5*", "values": "as above"}, {"step": "MoF5* → MoF4* + F*, with no saddle by assumption", "times": "1/2", "values": "as above"}, {"step": "MoF5* + F* → MoF6*", "times": "1/2", "rev-vdW-DF2": [1.88, -13.0, -8.2, -4.9], "r²SCAN+rVV10": [1.93, -12.4, -7.8, -4.5], "optB88-vdW": [1.82, -11.8, -7.3, -4.1], "RPBE": [1.62, 1.92, -6.4, -2.8, -0.3], "bonds_at_the_saddle": "Mo–F 3.35 Å", "log10_prefactor": 14.0}, {"step": "MoF6* → MoF6(g)", "times": "1/2", "rev-vdW-DF2": [2.59, 2.59, -11.7, -7.1, -3.8], "r²SCAN+rVV10": [3.37, 3.37, -20.0, -13.9, -9.7], "optB88-vdW": [2.81, 2.81, -14.0, -8.9, -5.4], "RPBE": [1.46, 1.46, 0.3, 2.9, 4.6], "log10_prefactor": 15.7}, {"step": "MoF4* → MoF4(g)", "times": "1/2", "rev-vdW-DF2": [4.34, 4.34, -26.1, -18.2, -12.7], "r²SCAN+rVV10": [4.5, 4.5, -27.8, -19.6, -13.9], "optB88-vdW": [4.35, 4.35, -26.2, -18.3, -12.8], "RPBE": [2.77, 2.77, -9.4, -4.5, -1.0], "log10_prefactor": 19.9}]}, "by_thermodynamics": {"about": "Each reactant's most favourable overall reaction by itself or with the film, whatever its rate, among the calculated solids and this network's gases, by rev-vdW-DF2's free energy at 300 °C.", "MoF5": {"reaction": "MoF5(g) → 1/6 Mo(s) + 5/6 MoF6(g)", "electronic energy, and free energy at 200, 300 and 400 °C with each gas at 1 bar, in eV": {"rev-vdW-DF2": [-0.58, -0.21, -0.13, -0.06], "r²SCAN+rVV10": [-0.43, -0.06, 0.01, 0.08], "optB88-vdW": [-0.53, -0.16, -0.09, -0.02], "RPBE": [-0.28, 0.09, 0.17, 0.24]}, "agreement": "The functionals disagree on the sign at 300 °C, where they differ by up to 0.30 eV."}, "chd": {"reaction": "12 Mo(s) + chd(g) → 6 Mo2C(s) + 4 H2(g)", "electronic energy, and free energy at 200, 300 and 400 °C with each gas at 1 bar, in eV": {"rev-vdW-DF2": [-3.73, -6.25, -6.57, -6.91], "r²SCAN+rVV10": [-3.1, -5.63, -5.95, -6.29], "optB88-vdW": [-3.42, -5.94, -6.26, -6.61], "RPBE": [-1.94, -4.47, -4.79, -5.13]}, "agreement": "The functionals agree on the sign at 300 °C, where they differ by up to 1.78 eV, or 30% of its mean size."}}, "decomposition_in_the_gas": {"method": "Single points in Gaussian bases in our DFT code, on PBE0-D3(BJ) structures, for the single steps that a search with the learned potential OrbMol-v2 found likeliest. Saddles have transition-state theory's rates, and bonds that break without one a ceiling, from rejoining at every collision. The rates are for 10 Pa of the vapour in 100 Pa of N2, and are forward ones alone, so less is lost where the products rejoin. Surfaces, chains and routes of several steps aren't counted, and can be far faster. Against 5 measured rates of silanes' and aluminium alkyls' eliminations at high pressure, the rates were off by a mean factor of 18.1 in ωB97M-V, 19.8 in PBE0-D3(BJ) and 86.0 in r²SCAN-D4. As free-energy barriers, in ωB97M-V, 8 differences between them of over 0.2 eV (0.68 on average) were 29% off, and 100% had the right sign. So ωB97M-V missed our pass mark (tenfold, with differences under 50% off and 85% right in sign). No transition metal's rate was checked, nor the slowing at low pressure. These rates aren't in the simulation.", "MoF5": {"fastest_at_400_°C": "MoF5 → MoF4 + F", "log10 of a ceiling on the calculated channels' forward rate per second at 200, 300 and 400 °C": {"ωB97M-V": [-25.5, -18.1, -12.9], "PBE0-D3(BJ)": [-25.1, -17.8, -12.7], "r²SCAN-D4": [-29.7, -21.5, -15.8], "ωB97M(2)": [-26.7, -18.9, -13.6], "CCSD(T)": [-25.3, -17.9, -12.8]}, "notes_on_the_results": {"doubts": ["The splitting of Mo2F10 or Mo3F15 isn't counted as decomposition. In ωB97M-V, 0.483% of the formula units in 10 Pa are single MoF5 at 100 °C, and 100% at 400 °C. The total lacks their reactions with each other, and the oligomers' own channels."]}}, "chd": {"fastest_at_400_°C": "chd → cyclo[CH2CHCHCHCHCH] + H", "doubts": ["A molecule with a ring or a multiple bond often falls apart fastest by a shift of hydrogen, a retro-ene step or its ring's opening, which the total lacks."], "log10 of a ceiling on the calculated channels' forward rate per second at 200, 300 and 400 °C": {"ωB97M-V": [-17.9, -11.9, -7.6], "PBE0-D3(BJ)": [-15.8, -10.2, -6.2], "r²SCAN-D4": [-14.8, -9.3, -5.4], "ωB97M(2)": [-18.4, -12.3, -7.9], "CCSD(T)": [-18.5, -12.3, -8.0]}}}}, "simulated_growth": {"about": "Simulated every 25 °C. Growth is the metal's atoms a nm² in the last cycle, and counts from 0.15. It's unlimited, as in chemical vapour deposition, if it's over 30 or if a dose of the precursor by itself still deposits over a quarter as much after 200 to 1,900 s of it, on the shared steps, which lack any traps or routes that this cycle's add. That deposit may then still be changing, by tenfold or more. What one reactant deposits otherwise is named at about that share, and etching is a net loss of the metal. Such rates assume an endless supply of gas. Self-limited growth needn't be saturated, since the cycle may clear the residues that stop a reactant by itself. A window is where growth is self-limited, the metal's share of the deposit is within 9 at.% of the film's, the precursor doesn't go on depositing with its residues, and no foreign solid is named. One is named only if it's favoured at the end of every dose (in unlimited growth, of the precursor's), among the elements and the incomplete set of compounds, nearly all binary, that were calculated. The face also has to hold over one atom a nm² of each of its foreign elements, even if only in whole ligands, so a solid may be favoured within a window too. Of several, the one that gains most for each of its atoms is named, though another may be more stable. All four functionals put every checked deposition from a halide, a carbonyl or RuO4 too far uphill, by about half of its enthalpy's mean size, so a lack of growth, or etching, may be false even where they agree.", "doubt": "MoF4 leaves as fast as its vapour pressure in the model allows at 100 °C in rev-vdW-DF2; 175 to 225 °C in r²SCAN+rVV10; 150 to 175 °C in optB88-vdW. That rate is an upper bound, and the pressure can be several powers of ten off, so any etching, onset or end of growth there is unsure. Up to 400 °C the film is etched as MoF4 in only some functionals (400 °C in RPBE), so that may be their error.", "rev-vdW-DF2": {"outcomes": {"50 to 550 °C": "no growth of Mo", "575 to 650 °C": "no growth of Mo, with solid C favoured"}, "°C": [100, 150, 200, 250, 300, 350, 400], "Mo in a cycle": [0, 0, 0, 0, 0, 0, 0], "Mo from the precursor alone": [0, 0, 0, 0, 0, 0, 0], "at_400_°C_where_the_cycles_give_no_growth": {"left_on_each_nm2": {"F*": 14}}}, "r²SCAN+rVV10": {"outcomes": {"50 to 150 °C": "no growth of Mo", "175 to 225 °C": "unlimited growth", "250 to 400 °C": "no growth of Mo, with solid MoF3 favoured", "425 to 650 °C": "no growth of Mo"}, "°C": [100, 150, 200, 250, 300, 350, 400], "Mo in a cycle": [0, 0.098, 0.7, 0, 0, 0, 0], "Mo from the precursor alone": [0.011, 0.073, 0.73, 0, 0, 0, 0], "at_150_°C_where_the_cycles_give_no_growth": {"left_on_each_nm2": {"H*": 14, "F*": 9.7, "MoF5*": 1.2, "MoF4*": 0.13}, "most_limiting_step": "MoF5* + F* → MoF6*, in the dose and purge of MoF5. Made ten times faster both ways, it raises the growth a few cycles later from 0.098 to 0.62, the most of 9 tried that pile up no residue. Over the last 20 of 200 more cycles the mean growth is 0.62 with that haste, and 0.098 without."}}, "optB88-vdW": {"outcomes": {"50 to 125 °C": "no growth of Mo", "150 °C": "unlimited growth", "175 °C": "no growth of Mo", "200 to 400 °C": "no growth of Mo, with solid MoF3 favoured", "425 to 525 °C": "no growth of Mo", "550 to 650 °C": "no growth of Mo, with solid C favoured"}, "°C": [100, 150, 200, 250, 300, 350, 400], "Mo in a cycle": [0.011, 0.27, 0, 0, 0, 0, 0], "Mo from the precursor alone": [0.021, 0.23, 0, 0, 0, 0, 0], "where_the_layer_swings_from_cycle_to_cycle_so_that_the_last_ones'_mean_is_given": "650 °C", "at_125_°C_where_the_cycles_give_no_growth": {"left_on_each_nm2": {"F*": 8.7, "H*": 1.3, "MoF4*": 0.79, "MoF5*": 0.59}, "most_limiting_step": "MoF5* + F* → MoF6*, in the dose and purge of MoF5. Made ten times faster both ways, it raises the growth a few cycles later from 0.091 to 0.49, the most of 9 tried that pile up no residue. Over the last 20 of 200 more cycles the mean growth is 0.49 with that haste, and 0.091 without."}}, "RPBE": {"outcomes": {"50 to 325 °C": "no growth of Mo", "350 to 375 °C": "no growth of Mo, with solid C favoured", "400 to 650 °C": "etching, with solid Mo2C favoured"}, "°C": [100, 150, 200, 250, 300, 350, 400], "Mo in a cycle": [0, 0, 0, 0, 0, 0, -0.71], "Mo from the precursor alone": [0, 0, 0, 0, 0, 0, -0.5], "at_375_°C_where_the_cycles_give_no_growth": {"left_on_each_nm2": {"F*": 8.7, "C2*": 2.6, "C*": 0.31}}}, "rev-vdW-DF2, if every adsorbate crowds every other": {"50 to 550 °C": "no growth of Mo", "575 to 650 °C": "no growth of Mo, with solid C favoured"}, "rev-vdW-DF2, if a metal atom can join or leave the film with one halogen, as at a kink": {"50 to 450 °C": "no growth of Mo", "475 to 650 °C": "no growth of Mo, with solid C favoured"}}, "one_simulated_cycle": {"about": "Cycle 7 of rev-vdW-DF2's simulation at 400 °C, on each nm². Only the largest amounts are given.", "doses": [{"dose": "MoF5", "gases_given_off_less_taken_up": {"MoF5(g)": -2.5, "MoF4(g)": 1.3, "MoF6(g)": 1.3}, "left_after_its_purge": {"F*": 14}}, {"dose": "chd", "gases_given_off_less_taken_up": {}, "left_after_its_purge": {"F*": 14}}]}, "simulated_window_up_to_400_°C": {"rev-vdW-DF2": "none", "r²SCAN+rVV10": "none", "optB88-vdW": "none", "RPBE": "none", "agreement": "No functional has one.", "rev-vdW-DF2, if every adsorbate crowds every other": "none", "rev-vdW-DF2, if a metal atom can join or leave the film with one halogen, as at a kink": "none"}}